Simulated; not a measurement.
{"formula": "Cu6NbVTe8", "space_group": "P-42m", "property": "point defect", "of": {"defect": "V vacancy"}, "method": {"name": "HSE06 supercell at one k-point, with the atoms held where r²SCAN+rVV10 left them after a search in PBEsol, and corrected for its size", "program": "VASP 6.6.1, with our DFT code for the band gap and the permittivities, and pydefect 0.10.1 for the correction"}, "notes": ["Charges from +3 to −5 were calculated, in a supercell of 64 atoms whose images lie 11.8 Å apart. There, at one mean-value k-point, away from Γ, VASP relaxed 53 defect structures with PBEsol, and then, with r²SCAN+rVV10, the best at each charge that the defect held. A relaxation stops, often at its first step in the second functional, once it is predicted to gain under 4 meV more in the first or 8 meV in the second, and that gain is counted. One that runs out of steps may have up to 50 meV left. The size correction (after Kumagai and Oba) uses a static permittivity of 10.5 to 10.6 by axis.", "Each charge's spin was chosen at a k-point that splits degenerate levels, and in PBEsol unless another came close there, so a higher one may be the true one.", "The remaining notes are on the crystal's structure and ground state.", "r²SCAN+rVV10 puts Cu's and Ag's filled d levels too high, so such a compound's gap is typically 0.6 to 1.1 eV too narrow, and can close."], "caution": "Some of these results are doubtful; see the notes after them.", "structure": {"cell": {"a": 5.877, "c": 11.739}, "sites": [["Cu", "2e", 0.5, 0, 0], ["Cu", "2f", 0.5, 0, 0.5], ["Cu", "2g", 0, 0, 0.2506], ["Nb", "1a", 0, 0, 0], ["V", "1c", 0, 0, 0.5], ["Te", "4n", 0.252, 0.252, 0.3745], ["Te", "4n", 0.2606, 0.2606, 0.8691]], "relaxed_in": "r²SCAN+rVV10", "starting_structure": "a guess, made by putting other elements into another crystal's structure, and relaxing or resizing it with learned potentials"}, "values": {"host_band_gap_eV": 1.35, "stable_charges": null, "transition_levels": [{"charges": "+1/0", "above_valence_band_eV": null, "below_conduction_band_eV": null}, {"charges": "0/-1", "above_valence_band_eV": null, "below_conduction_band_eV": null}, {"charges": "-1/-2", "above_valence_band_eV": null, "below_conduction_band_eV": null}]}, "ground_state": {"method": "r²SCAN+rVV10", "program": "our DFT code", "energy_above_hull_meV_per_atom": 0, "magnetic_order": "none"}, "notes_on_the_results": {"notes": ["VASP then ran HSE06 on five of the defect's structures and on the perfect cell, with the atoms held. Those are the states that were stable in r²SCAN or might become so, and the hybrid hasn't tested any other charge. The valence-band top is the perfect cell's highest level, moved by r²SCAN's step from its k-point to the true top, and the gap of 1.4 eV is HSE06's by our DFT code. These values leave out spin–orbit coupling, which narrows the ground state's gap by 0.08 eV.", "As the Fermi level rises through the gap, the defect's charge seems to go from +1 to 0, then −1, then −2. (+1/0) isn't settled, and came out 0.00 eV above the valence-band top and 1.35 eV below the conduction-band bottom. (0/−1) isn't settled, and came out 0.46 eV above the valence-band top and 0.89 eV below the conduction-band bottom. (−1/−2) isn't settled, and came out 0.81 eV above the valence-band top and 0.54 eV below the conduction-band bottom.", "Counting from the valence-band top, the study from r²SCAN+rVV10's energies, in the same gap, has (+1/0) at 0.29 eV; (0/−1) at 0.67 eV; (−1/−2) at 1.00 eV. Not all of that study's levels are settled.", "At a charge of −2, with three unpaired electrons and 43% of the atoms' spin on three V, its 4 nearest Te (at first 2.56 Å away) move about 0.05 Å inwards, and its 6 nearest Cu (at first 2.94 Å away) move by under 0.05 Å on average. At a charge of −1, with two unpaired electrons and 45% of the atoms' spin on three V, its 4 nearest Te (at first 2.56 Å away) move about 0.1 Å inwards, and its 6 nearest Cu (at first 2.94 Å away) move by under 0.05 Å on average. At a charge of 0, with one unpaired electron and 39% of the atoms' spin on one Te, its 4 nearest Te (at first 2.56 Å away) move by up to 0.2 Å inwards, and its 6 nearest Cu (at first 2.94 Å away) move by under 0.05 Å on average. At a charge of +1, its 4 nearest Te (at first 2.56 Å away) move about 0.15 Å inwards, and its 6 nearest Cu (at first 2.94 Å away) move by under 0.05 Å on average.", "At a charge of −3 or above, the vacancy's holes can bond the anions around it in many ways. So further starting structures brought those anions together, or moved one towards the empty site. The most promising new structures, if any, were also relaxed in r²SCAN+rVV10, and count where it finds them clearly lower. A still lower one isn't ruled out. At a charge of −2 the host's own atoms have taken moments in the hybrid, which the runs without spin lack. That can make it far too stable, so these levels and energies can't be trusted."], "on_the_method": {"known_error": "This sort of defect wasn't checked systematically, but donors' levels deeper than 0.1 eV were 0.3 eV from measured ones on average, and anion vacancies' 0.5 eV."}}, "run_times": {"this_property": ["Our DFT code, r²SCAN single point, 2 runs (16 atoms): 22 s (32 k-points) and 39 s (100 k-points) on 4 vCPUs (AMD EPYC).", "Our DFT code, r²SCAN single point with band energies (16 atoms, 64 k-points, bands at 59 k-points): 23 s on 16 vCPUs (AMD EPYC).", "Our DFT code, r²SCAN single point with band energies, 2 runs (16 atoms): 32 s (64 k-points, bands at 13 k-points) and 33 s (75 k-points, bands at 4 k-points) on 4 vCPUs (AMD EPYC).", "Our DFT code, HSE06 single point with band energies (16 atoms, 75 k-points, bands at 5 k-points): 3.9 min on 32 vCPUs (AMD EPYC).", "Our DFT code, r²SCAN DFPT Γ-point phonons, permittivity and Born charges with their ground state (16 atoms, 64 k-points, further k-points of its own for the field's response): 2.1 min on 16 vCPUs (AMD EPYC).", "pydefect, finite-size charge corrections, 73 runs: 2 to 4 s each on 4 vCPUs, summing to 3.2 min.", "Its runs, timed or not, include those on the perfect crystal, and the semilocal search for the defect's structures."]}}